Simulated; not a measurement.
{"molecule": "NiH", "what": "How nickel monohydride ionises, takes up an electron and breaks into ions, in the gas", "formula": "HNi", "about": "Each species is calculated as one molecule in vacuum, in its lowest form found. Molecules are chosen to fill series, and some have never been made.", "series": ["The ions of MH, in the gas", "The ions of NiX, in the gas", "Ions by the loss of H from MH, in the gas", "Ions by the loss of X from NiX, in the gas"], "method": {"program": "PySCF 2.15.1, with density fitting. Our own code converges most of its orbitals, by direct minimisation, moves the atoms, and does some of its sums in a faster order.", "structures": "Relaxed in ωB97X-D3(BJ) and def2-TZVP (def2-SVP on C and H past 12 atoms), with core potentials beyond Kr, and with diffuse s and p functions for an anion. Differences of its forces gave the harmonic vibrations. Hirshfeld's charges and spins rest on spherical, spin-restricted Hartree–Fock atoms in their ground configurations, with fractional fillings.", "search": "A neutral's shapes, conformers and spins were searched with the learned potential OrbMol-v2, and then with DFT. Each ion was relaxed in its likely spins, first in def2-SVP, from the neutral's structure, from forms that the potential proposed and, with up to 8 atoms, from stretched and bent ones. It's the lowest form that any start reached, even if its bonds changed. Other isomers weren't searched for, and may lie lower.", "energies": "Differences of single points on those structures, with all electrons and scalar relativity (X2C), in x2c-TZVPPall with diffuse s, p and d functions (on H, x2c-TZVPall with a diffuse s). Each electronic state is the lowest found in ωB97X-D3(BJ), and the other methods start from it. Open shells are unrestricted, and so is a singlet where that was found to lower it. The main method is ωB97M-V, whose VV10 term is added after convergence, and B2GP-PLYP is a double hybrid. Each species has the spin that is lowest in ωB97M-V, unless all three other functionals put another lower. PBE0, and r²SCAN more so, tend to spread a hole or an extra electron too widely, which makes such ions too stable. An anion counts only if it holds its electron, in ωB97M-V and at its own structure, since the energy of one that doesn't depends on the basis.", "CCSD(T)": "On BHandHLYP's determinant of the same state, in x2c-QZVPPall with diffuse s to f functions (on H, x2c-TZVPPall with diffuse s and p). The empty orbitals are cut to the natural ones with fillings over about 10⁻⁴, and MP2 adds the rest. The valence is correlated, with the outer core of groups 1 to 12 and the filled d shell of groups 13 and 14. It isn't extrapolated to a complete basis.", "shared_terms": "Every method's value includes the same spin–orbit shift, from two-component X2C with Boettger's screening, in a split-valence basis, with 30% exact and 70% non-collinear Slater exchange, whose spin part is scaled where a transition metal's spin would otherwise change. In tests that scaling itself lowered a state by up to 0.14 eV (2% of an ionisation energy), and which states had it isn't recorded. The shift can also miss much of a degenerate level's lowering, which matters most in small radicals of heavy metals. Adiabatic values and thresholds are for 0 K, with the same unscaled zero-point energies. Vertical ones have none. An affinity is positive where the anion lies below the neutral."}, "checks_against_measurements": ["On 24 measured vertical ionisation energies of transition metals' compounds (d⁰ and d¹⁰ halides and oxides, metallocenes and two carbonyls), ωB97M-V is off by a mean of 0.22 eV (2.3%), which passes the limit of 5% that was set beforehand, as do its trends. It had no case like this one, so this counts as unchecked.", "On 23 measured adiabatic ionisation energies of transition metals' compounds (small oxides, carbonyls, Cp compounds and three monofluorides), ωB97M-V is off by a mean of 0.22 eV (2.9%), which passes the limit of 5% that was set beforehand, as do its trends. It had no case like this one, so this counts as unchecked.", "On 36 measured adiabatic electron affinities of transition metals' compounds (mostly oxides and carbonyls, with only two halides), ωB97M-V is off by a mean of 0.20 eV (9.8%), which passes the limit of 12% that was set beforehand, as do its trends. It had no case like this one, so this counts as unchecked.", "On 14 measured vertical detachment energies (two thirds of them of metal halides' closed-shell anions), ωB97M-V is off by a mean of 0.13 eV (2.7%), but that is too few to judge. It gave no value for 1 more. Its mean signed error is -2.0%, and its largest is 0.22 eV. Its differences between related molecules are 17% off, and 5 of the 5 that are clearly not zero have the right sign. The other methods' mean errors are PBE0-D3(BJ) 11.1% on 14, r²SCAN-D4 15.0% on 14, B2GP-PLYP-D3(BJ) 5.4% on 14, CCSD(T) 1.2% on 14.", "On 16 measured thresholds of dissociative ionisation (of halomethanes, three hydrides and three carbonyls), ωB97M-V is off by a mean of 0.25 eV (2.1%), which passes the limit of 3% that was set beforehand, as do its trends. It had no case like this one, so this counts as unchecked.", "Vertical affinities and the other thresholds have no check of their own."], "check_of_the_search": "120 of these molecules, of up to 25 atoms, were drawn at random and calculated again from other starts, with twice the search. Of 63 main-group ones, 59 kept their ionisation energies and adiabatic affinity within 0.05 eV (about 0.5% of an ionisation energy), and in 1 a value changed by over 0.2 eV or only one search found the ion. Of 57 with a transition metal, 54 kept their ionisation energies and adiabatic affinity within 0.05 eV (about 0.5% of an ionisation energy), and in none a value changed by over 0.2 eV or only one search found the ion.", "check_in_a_second_code": "Psi4 1.11 repeated ωB97M-V's single points for 56 small molecules drawn at random, from its own first guess and with no search for the electronic state. Of 99 adiabatic ionisation energies and affinities, 88 agree within 0.02 eV (about 0.2% of an ionisation energy, or 1% of an affinity), and 9 differ by over 0.1 eV. In 8 of those Psi4's total energies are the higher, as they would be if it stopped in a higher state. The median difference is 0.3 meV. ", "doubts": ["Some of these results are doubtful; see the notes after them."], "ionisation": {"vertical_ionisation_energy": {"eV": {"ωB97M-V": 8.58, "PBE0-D3(BJ)": 8.49, "r²SCAN-D4": 8.53, "B2GP-PLYP-D3(BJ)": 8.14, "CCSD(T)": 8.59}, "agreement": "They agree on its sign, and span 0.45 eV (5% of ωB97M-V's).", "of_which_eV": {"spin–orbit": 0.0}}, "adiabatic_ionisation_energy": {"eV": {"ωB97M-V": 8.58, "PBE0-D3(BJ)": 8.49, "r²SCAN-D4": 8.54, "B2GP-PLYP-D3(BJ)": 8.14, "CCSD(T)": 8.59}, "agreement": "They agree on its sign, and span 0.45 eV (5% of ωB97M-V's).", "of_which_eV": {"zero-point": 0.0, "spin–orbit": 0.0}}, "the_ion's_relaxation_from_the_neutral's_structure_in_ωB97M-V_eV": 0.0, "the_orbital_that_is_emptied_in_ωB97M-V": {"percent_on": {"Ni 3d": 52, "Ni 4s": 42, "H 1s": 6}, "rms_radius_Å": 1.3, "without_that_electron_it_is_a": "triplet"}}, "attachment": {"vertical_electron_affinity": {"eV": {"ωB97M-V": 0.3, "PBE0-D3(BJ)": 0.43, "r²SCAN-D4": 0.57, "B2GP-PLYP-D3(BJ)": 0.49, "CCSD(T)": 0.43}, "agreement": "They agree on its sign, and span 0.27 eV (90% of ωB97M-V's).", "of_which_eV": {"spin–orbit": 0.0}}, "adiabatic_electron_affinity": {"eV": {"ωB97M-V": 0.34, "PBE0-D3(BJ)": 0.47, "r²SCAN-D4": 0.61, "B2GP-PLYP-D3(BJ)": 0.38, "CCSD(T)": 0.43}, "agreement": "They agree on its sign, and span 0.27 eV (79% of ωB97M-V's).", "of_which_eV": {"zero-point": 0.02, "spin–orbit": 0.01}}, "anion's_vertical_detachment_energy": {"eV": {"ωB97M-V": 0.41, "PBE0-D3(BJ)": 0.53, "r²SCAN-D4": 0.69, "B2GP-PLYP-D3(BJ)": 0.65, "CCSD(T)": 0.52}, "agreement": "They agree on its sign, and span 0.28 eV (68% of ωB97M-V's).", "of_which_eV": {"spin–orbit": 0.0}}, "the_ion's_relaxation_from_the_neutral's_structure_in_ωB97M-V_eV": -0.02, "the_extra_electron's_orbital_in_the_relaxed_anion_in_ωB97M-V": {"percent_on": {"Ni 4s": 39, "H 1s": 24, "Ni 3d": 4, "beyond the free atoms' filled and partly filled shells": 33}, "rms_radius_Å": 2.5, "without_that_electron_it_is_a": "doublet"}}, "breaking": {"a_threshold_is": "The least energy that an electron has to bring, for two parts at rest in their lowest forms. An ion can appear later than that, since no barrier or rate of breaking is calculated, and attachment happens only at the molecule's resonances, which aren't calculated either. A negative threshold means that the step gives out energy. To break a bond into neutrals or an ion pair, an electron usually has to excite the molecule first, which can take several eV more than the energy given. Only the breaks that are listed were calculated, and another, such as one within a ligand or the loss of H2 or HX, may need less.", "breaks": [{"parts": [{"species": "Ni", "name": "nickel atom", "spins": {"Ni": "triplet", "Ni⁺": "doublet", "Ni⁻": "doublet"}, "in_ωB97M-V_eV": {"adiabatic ionisation energy": 7.5, "adiabatic electron affinity": 1.06}}, {"species": "H", "name": "hydrogen atom", "spins": {"H": "doublet", "H⁺": "singlet", "H⁻": "singlet"}, "in_ωB97M-V_eV": {"adiabatic ionisation energy": 13.45, "adiabatic electron affinity": 0.76}}], "thresholds": [{"bond dissociation energy at 0 K": "NiH → Ni + H", "eV": {"ωB97M-V": 2.97, "PBE0-D3(BJ)": 2.68, "r²SCAN-D4": 2.8, "B2GP-PLYP-D3(BJ)": 1.94, "CCSD(T)": 2.88}, "agreement": "They agree on its sign, and span 1.03 eV (35% of ωB97M-V's).", "of_which_eV": {"zero-point": -0.12, "spin–orbit": 0.0}}, {"dissociative ionisation": "e⁻ + NiH → Ni⁺ + H + 2 e⁻", "eV": {"ωB97M-V": 10.47, "PBE0-D3(BJ)": 10.51, "r²SCAN-D4": 11.08, "B2GP-PLYP-D3(BJ)": 9.59, "CCSD(T)": 10.47}, "agreement": "They agree on its sign, and span 1.49 eV (14% of ωB97M-V's).", "of_which_eV": {"zero-point": -0.12, "spin–orbit": -0.02}, "dissociation_energy_of_NiH⁺_into_these_in_ωB97M-V_eV": 1.88}, {"dissociative ionisation": "e⁻ + NiH → Ni + H⁺ + 2 e⁻", "eV": {"ωB97M-V": 16.42, "PBE0-D3(BJ)": 16.32, "r²SCAN-D4": 16.41, "B2GP-PLYP-D3(BJ)": 15.51, "CCSD(T)": 16.48}, "agreement": "They agree on its sign, and span 0.97 eV (6% of ωB97M-V's).", "of_which_eV": {"zero-point": -0.12, "spin–orbit": 0.0}, "dissociation_energy_of_NiH⁺_into_these_in_ωB97M-V_eV": 7.83}, {"dissociative attachment": "e⁻ + NiH → Ni⁻ + H", "eV": {"ωB97M-V": 1.91, "PBE0-D3(BJ)": 1.68, "r²SCAN-D4": 1.82, "B2GP-PLYP-D3(BJ)": 0.94, "CCSD(T)": 1.7}, "agreement": "They agree on its sign, and span 0.97 eV (51% of ωB97M-V's).", "of_which_eV": {"zero-point": -0.12, "spin–orbit": -0.02}, "dissociation_energy_of_NiH⁻_into_these_in_ωB97M-V_eV": 2.25}, {"dissociative attachment": "e⁻ + NiH → Ni + H⁻", "eV": {"ωB97M-V": 2.2, "PBE0-D3(BJ)": 2.1, "r²SCAN-D4": 2.12, "B2GP-PLYP-D3(BJ)": 1.43, "CCSD(T)": 2.16}, "agreement": "They agree on its sign, and span 0.77 eV (35% of ωB97M-V's).", "of_which_eV": {"zero-point": -0.12, "spin–orbit": 0.0}, "dissociation_energy_of_NiH⁻_into_these_in_ωB97M-V_eV": 2.55}, {"ion pair": "e⁻ + NiH → Ni⁺ + H⁻ + e⁻", "eV": {"ωB97M-V": 9.71, "PBE0-D3(BJ)": 9.92, "r²SCAN-D4": 10.4, "B2GP-PLYP-D3(BJ)": 9.08, "CCSD(T)": 9.75}, "agreement": "They agree on its sign, and span 1.32 eV (14% of ωB97M-V's).", "of_which_eV": {"zero-point": -0.12, "spin–orbit": -0.02}}]}], "notes": ["In ωB97M-V the lowest dissociative ionisation here is e⁻ + NiH → Ni⁺ + H + 2 e⁻, at 10.47 eV. It's the lowest in the other methods too.", "In ωB97M-V the lowest dissociative attachment here is e⁻ + NiH → Ni⁻ + H, at 1.91 eV. It's the lowest in the other methods too."]}, "structures": [{"species": "NiH", "spin": "doublet", "⟨S²⟩_in_ωB97M-V": 0.77, "spins_relaxed": ["doublet", "quartet"], "starts_relaxed": {"by the learned potential": 14, "by DFT": 6}, "in_ωB97X-D3(BJ)": {"parts": [{"part": "Ni", "count": 1, "Hirshfeld_charge_e": 0.12, "Hirshfeld_spin": 1.01}, {"part": "H", "count": 1, "distances_Å": {"Ni–H": 1.482}, "Hirshfeld_charge_e": -0.12, "Hirshfeld_spin": -0.01}], "zero_point_energy_eV": 0.117, "harmonic_wavenumbers_cm⁻¹": "1882", "atoms_Å": "Ni 0.000 0.000 0.000; H -0.772 -1.249 -0.198"}}, {"species": "NiH⁺", "spin": "triplet", "⟨S²⟩_in_ωB97M-V": 2.0, "spins_relaxed": ["singlet", "triplet"], "electronic_energies_of_other_low_spins_over_this_one_eV": {"singlet": {"ωB97M-V": 0.46, "PBE0-D3(BJ)": 0.5, "r²SCAN-D4": 0.57, "B2GP-PLYP-D3(BJ)": 0.58, "note": "This is a mixture of spins (⟨S²⟩ is 0.76 in ωB97M-V), so the pure singlet's gap may differ much."}}, "starts_relaxed": {"by DFT": 8}, "in_ωB97X-D3(BJ)": {"parts": [{"part": "Ni", "count": 1, "Hirshfeld_charge_e": 0.96, "Hirshfeld_spin": 1.85}, {"part": "H", "count": 1, "distances_Å": {"Ni–H": 1.481}, "Hirshfeld_charge_e": 0.04, "Hirshfeld_spin": 0.15}], "zero_point_energy_eV": 0.121, "harmonic_wavenumbers_cm⁻¹": "1952", "atoms_Å": "Ni 0.000 0.000 0.000; H -0.802 -1.227 -0.212"}}, {"species": "NiH⁻", "spin": "triplet", "⟨S²⟩_in_ωB97M-V": 2.02, "spins_relaxed": ["singlet", "triplet"], "electronic_energies_of_other_low_spins_over_this_one_eV": {"singlet": {"ωB97M-V": 0.18, "PBE0-D3(BJ)": 0.16, "r²SCAN-D4": 0.2, "B2GP-PLYP-D3(BJ)": -0.58, "note": "This is a mixture of spins (⟨S²⟩ is 0.89 in ωB97M-V), so the pure singlet's gap may differ much. It's probably about twice as large."}}, "starts_relaxed": {"by DFT": 8}, "in_ωB97X-D3(BJ)": {"parts": [{"part": "Ni", "count": 1, "Hirshfeld_charge_e": -0.75, "Hirshfeld_spin": 1.91}, {"part": "H", "count": 1, "distances_Å": {"Ni–H": 1.579}, "Hirshfeld_charge_e": -0.25, "Hirshfeld_spin": 0.09}], "zero_point_energy_eV": 0.092, "harmonic_wavenumbers_cm⁻¹": "1492", "atoms_Å": "Ni 0.000 0.000 0.000; H -0.811 -1.340 -0.205"}}], "notes_on_the_results": {"doubts": ["The double hybrid lies 0.88 eV outside the other functionals' range for e⁻ + NiH → Ni⁺ + H + 2 e⁻ (and over 0.6 eV for 5 more thresholds). Either side may be wrong, as where one determinant describes a species badly.", "In the reference determinant of B2GP-PLYP-D3(BJ), NiH is a mixture of spins (⟨S²⟩ is 1.41, against 0.75 for a pure doublet), which makes B2GP-PLYP-D3(BJ) less sure.", "The methods disagree on the spin of NiH⁻: the singlet is lower in B2GP-PLYP-D3(BJ), by up to 0.58 eV. The relaxed NiH⁻ is taken as the triplet in every method.", "In r²SCAN-D4, Ni slid away from the electronic state that it started in.", "In the reference determinant of B2GP-PLYP-D3(BJ), NiH at the anion's structure is a mixture of spins (⟨S²⟩ is 1.53, against 0.75 for a pure doublet), which makes B2GP-PLYP-D3(BJ) less sure.", "In B2GP-PLYP-D3(BJ), NiH at the anion's structure slid away from the electronic state that it started in.", "In B2GP-PLYP-D3(BJ) the vertical affinity is above the adiabatic one, by up to 0.14 eV in electronic energy, which a method's own lowest structures and states couldn't give. These are single points on ωB97X-D3(BJ)'s, so at least one of the two values is poor there."]}, "run_times": ["search over shapes, conformers and spins, with the learned potential OrbMol-v2 (2 atoms): 8 s on 4 vCPUs (Intel Xeon).", "ωB97X-D3(BJ) relaxations of a neutral species, with its vibrations, and its single points in four functionals and with spin–orbit coupling, and its ions at that structure, its Hartree–Fock orbitals and its dipole in small fields, in PySCF, 3 runs (1 to 2 atoms): 6 to 129 s each on 4 vCPUs (AMD EPYC).", "CCSD(T) in a quadruple-zeta basis, in PySCF, 9 runs (1 to 2 atoms): 4 to 70 s each on 4 vCPUs (AMD EPYC, Intel Xeon).", "ωB97X-D3(BJ) relaxations of a cation, with its vibrations, and its single points in four functionals and with spin–orbit coupling, in PySCF, 3 runs (1 to 2 atoms): 4 to 85 s each on 4 vCPUs (AMD EPYC, Intel Xeon).", "ωB97X-D3(BJ) relaxations of an anion, with its vibrations, and its single points in four functionals and with spin–orbit coupling, in PySCF, 3 runs (1 to 2 atoms): 4 to 106 s each on 4 vCPUs (AMD EPYC)."]}